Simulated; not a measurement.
{"formula": "Ag2MgCl6", "space_group": "P2_1/c", "property": "Bader charges", "method": {"name": "r²SCAN+rVV10, with Bader's analysis of the density", "program": "our DFT code", "known_error": "In our tests on over 100 crystals, our DFT code's and VASP's mean charges of an element differed by 0.01 e in the median, and by about 0.3 e at most, in perchlorates, where our DFT code's match a calculation with all the electrons."}, "notes": ["Sites are numbered by element in the order of the structure's list, and are given only where an element's atoms differ by 0.05 e or more.", "A Bader charge is not an oxidation state: in a salt it's usually smaller, and in an alloy it also counts how the atoms share the space.", "Our own script averages the atoms' charges, and gives any maximum of the density on a bond between two like atoms of a non-metal or metalloid to those atoms.", "The remaining notes are on the crystal's structure and ground state.", "r²SCAN+rVV10 can choose the wrong magnetic order, or give one to a crystal that really has none."], "caution": "The crystal's structure or ground state is in some doubt; see the notes after the results.", "values": {"mean_charges_e": {"Ag": 0.85, "Mg": 1.74, "Cl": -0.57}, "charges_of_unlike_sites_e": {"Cl1": -0.6, "Cl2": -0.59, "Cl3": -0.53}, "mean_basin_volumes_Å3": {"Ag": 16.5, "Mg": 5.5, "Cl": 28.1}}, "structure": {"cell": {"a": 6.336, "b": 5.877, "c": 12.303, "beta": 115.27}, "sites": [["Ag", "4e", 0.3257, 0.0113, 0.8267], ["Mg", "2a", 0, 0, 0], ["Cl", "4e", 0.0285, 0.252, 0.3483], ["Cl", "4e", 0.2961, 0.7395, 0.4822], ["Cl", "4e", 0.35, 0.2267, 0.1725]], "relaxed_in": "r²SCAN+rVV10", "starting_structure": "a calculated one from the Alexandria database"}, "ground_state": {"method": "r²SCAN+rVV10", "program": "our DFT code", "energy_above_hull_meV_per_atom": 26, "magnetic_order": "antiferromagnetic"}, "notes_on_the_results": {"notes": ["The remaining notes are on the crystal's structure and ground state.", "In r²SCAN+rVV10, a gap as narrow as this crystal's is often half the real one, or less."]}, "run_times": {"this_property": ["Our DFT code, r²SCAN+rVV10 single point with Bader charges (36 atoms, 112 k-points, spin-polarised): 3.7 min on 16 vCPUs (Intel Xeon)."]}}